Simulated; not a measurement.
{"formula": "YZrS3", "space_group": "Pnma", "property": "magnetic ground state among collinear orders", "method": {"name": "r²SCAN", "program": "dft", "known_error": "On metals with no moment on V to Ni or in an f shell in our tests, it told rightly whether a magnet has a net moment or is an antiferromagnet in 4 of 7, gave moments to 7 of 18 that have no magnetic order, and made weak magnets' moments several times too large. Its competing phases and elements may have used any of our builds. Put on one zero, their energies agreed within 0.13 meV per atom in nine of ten, but about one magnetic run in fifty ended in another state."}, "notes": ["The moments are spins alone, and a site's is that within a sphere whose radius is about 0.4 of its atom's shortest bond.", "r²SCAN can give a metal moments that are too large, or that the real one lacks, and can choose the wrong order."], "caution": "Some of these results are doubtful; see the notes after them.", "structure": {"cell": {"a": 7.034, "b": 3.725, "c": 15.3}, "sites": [["Y", "4c", 0.1211, 0.25, 0.1941], ["Zr", "4c", 0.2611, 0.25, 0.9546], ["S", "4c", 0.1703, 0.25, 0.7845], ["S", "4c", 0.3821, 0.25, 0.5622], ["S", "4c", 0.5031, 0.25, 0.0969]], "relaxed_in": "r²SCAN", "starting_structure": "a calculated one from the Alexandria database"}, "values": {"magnetic_order": "antiferromagnetic", "kind_of_order_is_decided_in_this_method": true, "net_moment_μB_per_formula_unit": 0.0, "site_moments_μB": {"Y": [0.03, -0.03], "Zr": [0.33, -0.33]}, "list_of_orders": [{"order": "the ground state's order (spins opposed in all of the Zr–Zr pairs at 4.09 Å, none at 4.35 Å and half at 7.18 Å)", "energy_meV_per_magnetic_atom": -12.7}, {"order": "spins opposed in all of the Zr–Zr pairs at 4.09 Å, all at 4.35 Å and all at 7.18 Å", "energy_meV_per_magnetic_atom": -7.1}, {"order": "spins opposed in all of the Zr–Zr pairs at 4.09 Å, all at 4.35 Å and none at 7.18 Å", "energy_meV_per_magnetic_atom": -6.9}, {"order": "spins opposed in half of the Zr–Zr pairs at 4.09 Å, half at 4.35 Å and half at 7.18 Å", "energy_meV_per_magnetic_atom": -4.1}, {"order": "parallel spins", "energy_meV_per_magnetic_atom": 0}]}, "ground_state": {"method": "r²SCAN", "program": "dft", "energy_above_hull_meV_per_atom": 57}, "notes_on_the_results": {"notes": ["By their coarse meshes of k-points, the list's energies can be several meV off.", "Spins are parallel out to 3.72 Å, and opposed in all of the Zr–Zr pairs at 4.09 Å and in none at 4.35 Å.", "This is the lowest state found from 11 collinear starts. The list's distances and energies, per Zr, are from rougher runs with fewer k-points, on the structure relaxed from parallel spins. With the full k-points, and relaxed only where that promised a gain, this state lies 12.2 meV per Zr below parallel spins. Relaxing this order promised next to no gain, so its structure is the one to which the parallel start relaxed. The list leaves out further states, from −0.3 up."]}}